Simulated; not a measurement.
{"formula": "CaCu2O3", "space_group": "Pmmn", "property": "Raman spectrum", "method": {"name": "harmonic modes at Γ, from force constants by displacements in r²SCAN", "program": "Our DFT code, with our own scripts for the modes and their symmetries", "known_error": "In our tests on 11 magnets with a gap, ten of them with a U, half of 62 measured Raman lines were met within 1.2%, and nine in ten within 3.8%."}, "notes": ["Only a few kinds of bond are examined in naming a mode's motion, so it may also stretch others.", "The magnetic order has less symmetry than the atoms, and the modes are averaged over its domains, so any splitting that it causes is left out.", "Scattering by magnons is left out.", "The remaining notes are on the crystal's structure and ground state.", "r²SCAN can choose the wrong magnetic order, or give one to a crystal that really has none."], "caution": "The crystal's structure or ground state is in some doubt; see the notes after the results.", "values": {"lines_allowed_by_symmetry": 18, "strongest_line_cm-1": null, "strongest_line_percent_of_area": null, "strongest_line_efficiency_1e-9_per_cm_per_sr": null, "total_efficiency_1e-9_per_cm_per_sr": null, "lines": [{"frequency_cm-1": 82, "symmetry": "Ag", "kinetic_energy_and_motion": "Cu 55%, Ca 27%, O 18%"}, {"frequency_cm-1": 129, "symmetry": "B3g", "kinetic_energy_and_motion": "Cu 94%"}, {"frequency_cm-1": 136, "symmetry": "B2g", "kinetic_energy_and_motion": "Ca 44%, Cu 36%, O 19%"}, {"frequency_cm-1": 181, "symmetry": "B3g", "kinetic_energy_and_motion": "Ca 65%, O 30%"}, {"frequency_cm-1": 181, "symmetry": "Ag", "kinetic_energy_and_motion": "Ca 46%, Cu 45%"}, {"frequency_cm-1": 213, "symmetry": "B1g", "kinetic_energy_and_motion": "Cu 95%"}, {"frequency_cm-1": 225, "symmetry": "B3g", "kinetic_energy_and_motion": "Cu 81%, O 19%"}, {"frequency_cm-1": 244, "symmetry": "Ag", "kinetic_energy_and_motion": "O 51%, Cu 49%"}, {"frequency_cm-1": 244, "symmetry": "B2g", "kinetic_energy_and_motion": "Cu 57%, Ca 36%"}, {"frequency_cm-1": 287, "symmetry": "Ag", "kinetic_energy_and_motion": "O 66%, Ca 27%"}, {"frequency_cm-1": 297, "symmetry": "B3g", "kinetic_energy_and_motion": "O 68%, Ca 31%"}, {"frequency_cm-1": 399, "symmetry": "Ag", "kinetic_energy_and_motion": "O 67%, Cu 33%"}, {"frequency_cm-1": 439, "symmetry": "B2g", "kinetic_energy_and_motion": "O 84%; stretches Cu–O"}, {"frequency_cm-1": 461, "symmetry": "B1g", "kinetic_energy_and_motion": "O 95%; stretches Cu–O"}, {"frequency_cm-1": 511, "symmetry": "B2g", "kinetic_energy_and_motion": "O 91%"}, {"frequency_cm-1": 514, "symmetry": "B3g", "kinetic_energy_and_motion": "O 95%; stretches Cu–O"}, {"frequency_cm-1": 548, "symmetry": "Ag", "kinetic_energy_and_motion": "O 89%; stretches Cu–O"}, {"frequency_cm-1": 648, "symmetry": "B3g", "kinetic_energy_and_motion": "O 83%, Cu 16%; stretches Cu–O"}], "optical_modes_by_where_symmetry_allows_them": {"Raman": "6Ag + 2B1g + 4B2g + 6B3g", "infrared": "5B1u + 5B2u + 3B3u", "neither Raman nor infrared": "2Au"}}, "structure": {"origin_choice": 2, "cell": {"a": 4.046, "b": 10.249, "c": 3.524}, "sites": [["Ca", "2a", 0.25, 0.25, 0.1164], ["Cu", "4e", 0.25, 0.5846, 0.377], ["O", "2b", 0.25, 0.75, 0.1526], ["O", "4e", 0.25, 0.0844, 0.5908]], "relaxed_in": "r²SCAN", "starting_structure": "a calculated one from the Materials Project"}, "ground_state": {"method": "r²SCAN", "program": "our DFT code", "energy_above_hull_meV_per_atom": 36, "magnetic_order": "antiferromagnetic"}, "notes_on_the_results": {"notes": ["The lines' areas aren't calculated. Our DFT code gives a magnet's only in a GGA, and in PBEsol without a U this one has no gap, or almost none.", "A separate calculation of its harmonic spectrum, by frozen waves, found no imaginary mode at its own wavevectors.", "The remaining notes are on the crystal's structure and ground state.", "An estimate puts this formula's other structure higher. It rests on a stored DFT result in VASP's r²SCAN, shifted by a fit to the scale of our DFT code's r²SCAN. Only the shift depends on a structure that a learned potential relaxed.", "Without a U, the gap in r²SCAN of a compound with moments on an open d shell can be several times too narrow."]}, "run_times": {"this_property": ["Our DFT code, r²SCAN finite-difference Γ-point phonons with their ground state (24 atoms, 84 k-points, spin-polarised): 40 min on 16 vCPUs (AMD EPYC).", "Our DFT code, PBEsol single point (24 atoms, 40 k-points, spin-polarised): 22 s on 4 vCPUs (AMD EPYC).", "Together these used 11 vCPU-hours."]}}